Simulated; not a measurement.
{"formula": "V6SnAs", "space_group": "Pm-3", "property": "orbital make-up of the electronic states", "method": {"name": "r²SCAN, with Löwdin's projections of the states", "program": "our DFT code", "known_error": "In our tests on 61 crystals, our DFT code and VASP agreed within 0.05 eV on a centre and 1 point on a share nine times in ten, but another choice of orbitals often changes a share by 10 to 60% of itself, and typically moves a centre by 0.1 eV, or by 0.3 for an early metal's d and 0.7 for a metal's p."}, "notes": ["Our DFT code projects the states on free atoms' orbitals, made orthogonal by Löwdin's method, and our own script averages over energy, so counts and shares are approximate.", "A shell's centre is the mean energy of the middle 80% of its filled states, over all its element's atoms, and its marks are the means around their 10% and 90% points. Its count includes its share of the bonds, so a formally empty shell has one too.", "Energies are from the Fermi level, and states are counted down to −17 eV. A shell may have gaps between its marks, so its centre is a mean and needn't be a level. Weight in a distant band can pull a mark far out, and the centre too.", "Densities of states are of both spins, and are converged to about 5%, except beside narrow peaks and in dips. Those at the Fermi level are averaged over about 0.1 eV, so beside a steep edge they take in its tail.", "The rest of the states lies in shells that aren't named, such as most elements' outer s, or in no orbital, as between the atoms. Most metals' empty p shells aren't projected on, so their neighbours' counts and shares take in part of that weight.", "These states are calculated without spin–orbit coupling, which would split Sn 5p."], "structure": {"cell": {"a": 4.824}, "sites": [["V", "6f", 0.2618, 0, 0.5], ["Sn", "1a", 0, 0, 0], ["As", "1b", 0.5, 0.5, 0.5]], "relaxed_in": "r²SCAN", "starting_structure": "a calculated one from the Open Quantum Materials Database"}, "values": {"filled_shells": {"V 3d": {"electrons_per_atom": 4.1, "centre_eV": -1.39, "lower_mark_eV": -3.9, "upper_mark_eV": -0.2}, "Sn 5s": {"electrons_per_atom": 1.3, "centre_eV": -8.74, "lower_mark_eV": -9.2, "upper_mark_eV": -6.0}, "Sn 5p": {"electrons_per_atom": 3.2, "centre_eV": -3.43, "lower_mark_eV": -5.5, "upper_mark_eV": -1.3}, "As 4s": {"electrons_per_atom": 1.5, "centre_eV": -12.32, "lower_mark_eV": -12.6, "upper_mark_eV": -9.9}, "As 4p": {"electrons_per_atom": 3.8, "centre_eV": -4.63, "lower_mark_eV": -5.7, "upper_mark_eV": -2.4}}, "states_at_the_fermi_level_per_eV_per_atom": 0.79, "mean_states_per_eV_per_atom_in_ranges_from_the_fermi_level": {"−1.5 to 0 eV": 1.26, "−0.3 to 0 eV": 1.65, "0 to 0.3 eV": 0.47, "0 to 1.5 eV": 0.61}, "shares_at_the_fermi_level_percent": {"V 3d": 91, "Sn 5p": 2, "As 4p": 1, "the rest": 7}, "states_at_the_fermi_level_per_eV_per_atom_of_its_element": {"V 3d": 0.95, "Sn 5s": 0.007, "Sn 5p": 0.11, "As 4s": 0.005, "As 4p": 0.044}}, "ground_state": {"method": "r²SCAN", "program": "our DFT code", "energy_above_hull_meV_per_atom": 38, "magnetic_order": "none"}, "notes_on_the_results": {"notes": ["Within 1.5 eV of the Fermi level the density of states, per eV and atom and averaged over about 0.1 eV, is highest (1.85) at −0.20 eV. It stays above half of that from −0.78 to −0.03 eV. Within 1.5 eV of the Fermi level it is lowest (0.29) at +0.35 eV."]}, "run_times": {"this_property": ["Our DFT code, r²SCAN single point with density of states (8 atoms, 8×8×8 k-mesh, 14×14×14 k-mesh for the density of states): 31 s on 4 vCPUs (AMD EPYC)."]}}